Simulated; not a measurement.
{"formula": "RbCaCuF6", "space_group": "Imma", "property": "magnetic ordering temperature, exchange couplings and magnons", "method": {"name": "r²SCAN fit to collinear orders' energies, with a classical Monte Carlo", "program": "The DFT code and UppASD 6.0.2", "known_error": "Our tests had too few crystals with such spins to give its error."}, "notes": ["The couplings are from the energies of collinear orders, with the relaxed crystal held. 13 runs were made, in cells of up to 36 atoms. The k-meshes have 18 to 45 points.", "The Curie–Weiss temperature is much rougher than an ordering temperature, and can have the wrong sign where couplings compete.", "With the same couplings, quantum spins S would have mean-field and Curie–Weiss temperatures (S + 1)/S times as large as these classical ones.", "The remaining notes are on the crystal's structure and ground state.", "r²SCAN can choose the wrong magnetic order, or give one to a crystal that really has none."], "caution": "Some of these results are doubtful; see the notes after them.", "values": {"neel_temperature_K": null}, "structure": {"cell": {"a": 7.615, "b": 7.266, "c": 9.894}, "sites": [["Rb", "4e", 0, 0.25, 0.6511], ["Ca", "4c", 0.25, 0.25, 0.25], ["Cu", "4a", 0, 0, 0], ["F", "4e", 0, 0.25, 0.0512], ["F", "4e", 0, 0.25, 0.3609], ["F", "16j", 0.1739, 0.0245, 0.8673]], "relaxed_in": "r²SCAN", "starting_structure": "a calculated one from the Alexandria database"}, "ground_state": {"method": "r²SCAN", "program": "dft", "energy_above_hull_meV_per_atom": 19, "magnetic_order": "antiferromagnetic"}, "notes_on_the_results": {"notes": ["This fit gave KCuF₃ five times its measured temperature, so with spins on Cu none of the figures below is given as a value.", "They are fitted to E = −Σ J e·e over pairs of unit vectors, so a positive J favours parallel spins. There are 5 couplings, out to 7.3 Å, which take in those of longer bonds. The fit misses the energies by 0.04 meV per spin, where those energies span 110 meV per spin. The spins are Cu 2.0 μB, by the orders' net moments.", "The chief couplings in meV, each with the first atom's number of such neighbours and how their spins lie: Cu–Cu −48.7 (2 at 3.63 Å, opposed), −2.7 (4 at 6.24 Å, opposed), −0.06 (4 at 7.22 Å, parallel), −0.05 (4 at 7.22 Å, parallel), −1.7 (2 at 7.27 Å, parallel).", "All of one atom's couplings add up to: Cu +104 meV. In such a sum each counts as positive where it favours this order. In the model, parallel spins lie 108 meV per spin above this order, with the structure held.", "In the model this order is stable against every small turn, so no spiral, canting or other order lies lower.", "In a classical Monte Carlo (UppASD) it orders at 157 K, against 404 K in mean field. The Curie–Weiss temperature is −433 K for these classical spins.", "Magnons, by UppASD's linear spin-wave theory without anisotropy: their band is 101 meV wide, and long waves travel at 52 km/s in the fastest direction and 19 in the slowest.", "The remaining notes are on the crystal's structure and ground state.", "Without a U, the gap in r²SCAN of a compound with moments on an open d shell can be several times too narrow."]}, "run_times": {"this_property": ["r²SCAN single point, 2 runs (18 atoms, 45 k-points, spin-polarised): 11 to 13 s each on 4 vCPUs (AMD EPYC).", "r²SCAN single point, 11 runs (36 atoms, spin-polarised): from 6 s to 25 s (both of those: 24 k-points) on 16 vCPUs, summing to 2.0 min.", "UppASD, classical Heisenberg Monte Carlo temperature scan with the model's ground state and spin waves (2 spins and 16 couplings per cell, supercells of some thousands of spins): 25 s on 16 vCPUs (AMD EPYC).", "Together these used 41 vCPU-minutes."]}}